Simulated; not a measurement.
{"formula": "Ba4OF6", "space_group": "P4_2/nmc", "property": "electric field gradients and quadrupole couplings", "method": {"name": "r²SCAN", "program": "dft", "known_error": "In our tests on 74 crystals, 83 quadrupole couplings of various elements lay typically 10% from the measured ones, and within 25% four times in five, though small ones can be far off."}, "notes": ["The gradients are for atoms at rest. Vzz is the tensor's principal value of largest size. A coupling is the size of eQVzz/h, for the isotope's tabulated quadrupole moment Q (Stone, IAEA, INDC(NDS)-0833, 2021). A site's number counts its element's sites in the structure's order.", "The remaining notes are on the crystal's structure and ground state.", "The gap of a halide in r²SCAN is typically 25 to 35% too narrow, by our tests."], "caution": "Some of these results are doubtful; see the notes after them.", "values": {"sites": {"Ba": {"Vzz_1e21_V_per_m2": -10.9, "asymmetry": 0.49, "isotope": "137Ba", "quadrupole_coupling_size_MHz": 62.4, "highest_NQR_line_MHz": 32.4}, "O": {"Vzz_1e21_V_per_m2": 1.5, "asymmetry": 0.0, "Vzz_axis": "along c", "isotope": "17O", "quadrupole_coupling_size_MHz": 0.931, "highest_NQR_line_MHz": 0.279}, "F1": {"Vzz_1e21_V_per_m2": 0.81, "asymmetry": 0.89}, "F2": {"Vzz_1e21_V_per_m2": 0.64, "asymmetry": 0.69}}}, "structure": {"origin_choice": 2, "cell": {"a": 8.701, "c": 6.255}, "sites": [["Ba", "8g", 0.25, 0.0037, 0.0441], ["O", "2a", 0.75, 0.25, 0.75], ["F", "4d", 0.25, 0.25, 0.2851], ["F", "8f", 0.5276, 0.4724, 0.25]], "relaxed_in": "r²SCAN", "starting_structure": "a calculated one from the Materials Project"}, "ground_state": {"method": "r²SCAN", "program": "dft", "energy_above_hull_meV_per_atom": 25, "magnetic_order": "none"}, "notes_on_the_results": {"notes": ["By Löwdin's projections, O's p orbital along the axis of Vzz holds 1.66 electrons, and the two across it 1.68 each on average. These counts move charge from anions to cations, so they compare only between sites with like neighbours, and to about 0.03 electron. In our tests an imbalance of under 0.2 electron followed the gradient poorly.", "Where the asymmetry is near 1, Vzz's sign and axis say little.", "The remaining notes are on the crystal's structure and ground state.", "Learned potentials relaxed some other structures of this formula and put them higher, and DFT didn't calculate them, so one may still be lower."]}, "run_times": {"this_property": ["r²SCAN single point with electric field gradients (22 atoms, 72 k-points): 14 s on 4 vCPUs (AMD EPYC).", "r²SCAN single point (22 atoms, 72 k-points): 22 s on 4 vCPUs (AMD EPYC).", "Together these used 2.4 vCPU-minutes."]}}